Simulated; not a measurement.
{"formula": "Cs3Ba(AsO4)2", "space_group": "C2/m", "property": "band gap", "method": {"name": "HSE06, without phonons or spin–orbit coupling", "program": "dft", "known_error": "We have no test on such magnets, and in our tests on 44 magnetic insulators of 3d metals HSE06 missed the measured gap by 0.7 eV on average."}, "notes": ["The least direct gap is taken within one spin.", "Coordinates of k are in the reciprocal axes of the conventional cell.", "The remaining notes are on the crystal's structure and ground state.", "r²SCAN can choose the wrong magnetic order, or give one to a crystal that really has none."], "caution": "The crystal's structure or ground state is in some doubt; see the notes after the results.", "structure": {"cell": {"a": 11.137, "b": 6.405, "c": 8.202, "beta": 98.84}, "sites": [["Cs", "2a", 0, 0, 0], ["Cs", "4i", 0.3226, 0, 0.3038], ["Ba", "2c", 0, 0, 0.5], ["As", "4i", 0.3569, 0, 0.7611], ["O", "4i", 0.2034, 0, 0.7229], ["O", "4i", 0.394, 0, 0.9731], ["O", "8j", 0.0872, 0.2842, 0.319]], "relaxed_in": "r²SCAN", "starting_structure": "a calculated one from the Alexandria database"}, "values": {"band_gap_eV": 2.43, "gap_type": "indirect", "valence_top_at": "zone-boundary point k = (0, 0, 0.5)", "conduction_bottom_at": "zone-boundary point k = (1, 0, −0.5)", "least_direct_gap_eV": 2.48, "least_direct_gap_at": "zone-boundary point k = (0.5, 0.5, 0)", "sizes_of_the_largest_moments_within_atomic_spheres_μB": {"O": 0.4}}, "ground_state": {"method": "r²SCAN", "program": "dft", "energy_above_hull_meV_per_atom": 61, "band_gap_eV": 1.44, "magnetic_order": "ferromagnetic", "kind_of_order_is_decided_in_this_method": false}, "notes_on_the_results": {"notes": ["Both edges belong to the minority spin.", "The remaining notes are on the crystal's structure and ground state.", "The crystal's relaxation began in space group P-3m1 with 14 atoms in the primitive cell, and didn't keep that symmetry.", "The magnetic order is undecided, since the lowest states are too close to rank with confidence.", "The gap depends on the order: in r²SCAN and on the same k-points, another state, with opposed spins and no net moment, has a gap that is 0.08 eV wider."]}, "run_times": {"this_property": ["HSE06 single point with band energies (14 atoms, 30 k-points, bands at 5 k-points, spin-polarised): 48 s on 16 vCPUs (Intel Xeon)."]}}